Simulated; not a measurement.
{"formula": "InGaSb2", "space_group": "R3m", "property": "relaxed structure and formation energy", "method": {"name": "r²SCAN+rVV10", "program": "dft", "known_error": "On compounds with a large volume per atom in our tests, it missed measured formation enthalpies by 0.06 eV per atom and volumes by 1.7% on average. Its competing phases and elements may have used one too. Put on one zero, their energies agreed within 0.13 meV per atom in nine of ten, but about one magnetic run in fifty ended in another state."}, "notes": ["A learned potential took the relaxation's first steps, and DFT finished it. No distortion of lower symmetry was looked for, except any that an order of spins or orbitals brings, so the crystal may be unstable against one.", "The values with spin–orbit coupling rest on a further run, with no atom moved. All the others leave it out.", "The hull is built from a list of measured and predicted phases of these elements, in the same method. Most of those were relaxed by a learned potential and then loosely by DFT, which in a few left the potential's cell as it was.", "A label such as Sb1 counts that element's sites, in the structure's order.", "The formation energy is relative to fcc In, α-Ga and rhombohedral Sb.", "The relaxed crystal is itself among the listed phases, one from the Materials Project."], "caution": "Some of these results are doubtful; see the notes after them.", "values": {"formation_energy_eV_per_atom": -0.18, "energy_above_hull_meV_per_atom": 24, "cohesive_energy_eV_per_atom": 3.0, "band_gap_eV": 0.0, "states_at_fermi_level_per_eV_per_atom": 0.003, "unenhanced_sommerfeld_coefficient_mJ_per_K2_per_mol_of_atoms": 0.007, "density_g_per_cm3": 5.63, "volume_Å3_per_atom": 31.55, "magnetic_order": "none", "formation_energy_with_spin_orbit_eV_per_atom": -0.181, "band_gap_with_spin_orbit_eV": 0.0, "states_at_fermi_level_with_spin_orbit_per_eV_per_atom": 0.0, "dimensions_of_bonding": 3, "is_polar": true, "nearest_neighbours_Å": {"Ga–Sb": 2.64, "In–Sb": 2.78}, "neighbours": {"In": "4 Sb (3 at 2.78 and 1 at 2.82 Å) [tetrahedron]", "Ga": "4 Sb (1 at 2.64 and 3 at 2.70 Å) [tetrahedron]", "Sb1": "3 Ga at 2.70 Å and 1 In at 2.82 Å", "Sb2": "1 Ga at 2.64 Å and 3 In at 2.78 Å"}, "lowest_mixture_of_other_formulas": [{"formula": "GaSb", "space_group": "F-43m", "share_of_atoms": 0.5, "formation_energy_eV_per_atom": -0.206, "structure_is_from": "the Materials Project"}, {"formula": "InSb", "space_group": "F-43m", "share_of_atoms": 0.5, "formation_energy_eV_per_atom": -0.201, "structure_is_from": "the Materials Project"}], "energy_above_that_mixture_meV_per_atom": 24}, "measured": ["Measured on Ga0.5In0.5Sb (alloy, F-43m): band gap 0.43 eV."], "structure": {"cell": {"a": 4.463, "c": 21.955}, "sites": [["In", "3a", 0, 0, 0], ["Ga", "3a", 0, 0, 0.4992], ["Sb", "3a", 0, 0, 0.1284], ["Sb", "3a", 0, 0, 0.6195]], "relaxed_in": "r²SCAN+rVV10", "before_relaxation": {"source": "a calculated one from the Alexandria database", "space_group": "R3m", "cell": {"a": 4.545, "c": 22.269}, "sites": [["In", "3a", 0, 0, 0], ["Ga", "3a", 0, 0, 0.4991], ["Sb", "3a", 0, 0, 0.1287], ["Sb", "3a", 0, 0, 0.6199]]}}, "notes_on_the_results": {"notes": ["The states at the Fermi level are averaged over about 0.1 eV. The mesh of k-points doesn't resolve so few, so they and the Sommerfeld coefficient are only rough.", "Another structure of this formula, one from Alexandria in space group I-42d, lies 18 meV per atom below the crystal. That structure has a formation energy of −0.199 eV per atom and 31.4 Å³ per atom, and is listed with 8 atoms in its primitive cell. On its own mesh of k-points, that structure's gap is 0.3 eV in r²SCAN+rVV10 (a full calculation, which looks between those k-points, may find it up to 1 eV narrower, or closed).", "No moments survive from a start with parallel spins.", "Any gap is under 0.05 eV, as the valence and conduction bands touch or nearly do. They are at most 0.01 eV apart.", "With spin–orbit coupling it has no gap, as the valence and conduction bands touch. Without it there is none, as they touch.", "Its bands, in r²SCAN+rVV10, touch or overlap only slightly, and that functional can close a real gap."]}, "run_times": {"relaxation_and_ground_state": ["The learned potential PET-MAD, first guess at the structure, which DFT may not use (4 atoms): 18 s on 4 vCPUs (AMD EPYC).", "r²SCAN+rVV10 single point, 3 runs (4 atoms): from 6 s (256 k-points, light settings) to 8 s (256 k-points, spin-polarised, light settings) on 4 vCPUs (AMD EPYC), summing to 21 s.", "r²SCAN+rVV10 relaxation (4 atoms, 338 k-points, 5 steps): 13 s on 4 vCPUs (AMD EPYC).", "r²SCAN+rVV10 relaxation (4 atoms, 1,728 k-points, 4 steps): 16 s on 16 vCPUs (AMD EPYC).", "r²SCAN+rVV10 single point with band energies, 2 runs (4 atoms, 392 k-points): 7 s (bands at 3 k-points) and 15 s (bands at 180 k-points) on 4 vCPUs (AMD EPYC).", "r²SCAN+rVV10 single point with band energies (4 atoms, 392 k-points, bands at 663 k-points): 12 s on 16 vCPUs (AMD EPYC).", "r²SCAN+rVV10 single point with density of states (4 atoms, 1,323 k-points): 9 s on 16 vCPUs (AMD EPYC).", "r²SCAN+rVV10+SOC single point with density of states (4 atoms, 1,323 k-points): 34 s on 16 vCPUs (AMD EPYC).", "r²SCAN+rVV10+SOC single point with band energies, 2 runs (4 atoms, 1,323 k-points): 13 s (bands at 8 k-points) and 19 s (with a search for the band edges over many further k-points) on 16 vCPUs (AMD EPYC).", "Together these used 32 vCPU-minutes."]}}